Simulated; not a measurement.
{"material": "amorphous Si₇₉B₂₁ oxynitride with 40% N", "nominal_atomic_percent": {"B": 8.14, "N": 24.49, "O": 36.74, "Si": 30.63}, "how_its_cells_were_made": "The learned potential PET-MAD-S 1.6 cooled 6 melts of about 98 atoms (starting temperature 3800 to 4400 K) at 110 to 120 K/ps, with its pressure corrected to DFT's, to 45% of their starting temperature, and then to 300 K in a few ps. VASP, in r²SCAN+rVV10 without spin, then relaxed each glass's atoms and volume at 0 K. Springs kept the hot anions from pairing. So fast a quench leaves more disorder than a real glass has, and the composition may really crystallise or unmix.", "caution": "Some of these results are doubtful; see the notes after them.", "cells": 6, "density": {"method": "The volume that VASP's r²SCAN+rVV10 gave after the learned potential's quench.", "known_error": "It was 4% from the measured density (root mean square) in 45 oxide glasses and dense films.", "g_per_cm3": 2.55}, "thermal_conductivity": {"method": "Calculated by the harmonic theory of Allen and Feldman, in r²SCAN+rVV10 without spin, by our plane-wave PAW DFT code. That relaxed each cell's atoms again at its volume, to 0.003 eV/Å, and found its force constants by perturbation theory, at 500 eV and Γ. They were interpolated to 4×4×4 wavevectors, with the long-ranged forces of the Born charges. A mode's diffusivity sums its couplings to the others by the heat flux, and we gave that sum's delta function a Gaussian's standard deviation of 1.8 meV, which is four spacings of the lower half of the modes. The modes have Bose–Einstein statistics, and the structure is frozen at every temperature. Anharmonicity, the long free paths of sound waves, any electrons' heat and a film's interfaces are left out.", "known_error": "It usually reads low, and it failed its check on films. For about 55 bulk oxide glasses at room temperature, it gave a median 0.8 of the measured value, and 0.65 to 1.1 for eight in ten. About a quarter of those were measured as diffusivities, which we multiplied by our own heat capacities. For 19 oxide and nitride films the median was 0.8 too, but that range was 0.5 to 1.6, and it predicted the changes between one laboratory's films no better than assuming none. In–Zn and In–Ga–Zn oxides read 0.45 to 0.75, and no oxide of Hf or Zr could be checked. Other temperatures are nearly unchecked, and the cold values can be much lower still, as Si₃N₄'s was at 100 K.", "numerical_tests": "In tests on three to fourteen oxide cells each, other k-points, a higher cutoff or HSE06 moved the value at 300 K by under 2%. Twice the atoms moved Al₂O₃'s by 2%, and SiO₂'s by −1 ± 8%. VASP's force constants, with our own sum, agreed within 3% in two cells.", "cautions": ["Some of these results are doubtful; see the notes after them."], "at_300_k_w_per_m_k": 1.05, "its_standard_error_over_the_cells": 0.04, "by_cell_at_300_k_w_per_m_k": {"1": 0.884, "2": 1.11, "3": 1.12, "4": 1.09, "5": 0.968, "6": 1.11}, "thermal_diffusivity_at_300_k_mm2_per_s": 0.556, "by_temperature_w_per_m_k": {"100 K": 0.436, "150 K": 0.659, "200 K": 0.826, "250 K": 0.951, "300 K": 1.05, "400 K": 1.18, "500 K": 1.26, "600 K": 1.31}, "notes_on_the_results": {"cautions": ["In cell 3, halving or doubling the Gaussian changes the value at 100 K by 11%."]}}, "minimum_thermal_conductivity": {"method": "Cahill and Pohl's formula, for comparison, with the speeds of sound from Voigt's averages of VASP's r²SCAN+rVV10 elastic constants. For those a learned potential proposed how the ions follow a strain.", "known_error": "For about 75 oxides and nitrides, the value at 300 K was a median 1.0 times the measured one, and 0.7 to 1.6 for eight in ten. Such cells' Young's moduli average about a fifth under the measured ones, so the speeds are probably a tenth low.", "longitudinal_and_transverse_speeds_km_per_s": [7.83, 4.53], "at_300_k_w_per_m_k": 1.4, "at_high_temperature_w_per_m_k": 1.8}, "thermodynamics": {"method": "Our harmonic sums over the same r²SCAN+rVV10 modes of our DFT code, at constant volume.", "known_error": "They weren't checked against measurements. They leave out anharmonicity, expansion, the glass transition and the configurational entropy.", "heat_capacity_j_per_g_k": {"100 K": 0.218, "150 K": 0.373, "200 K": 0.512, "250 K": 0.633, "300 K": 0.736, "400 K": 0.896, "500 K": 1.01, "600 K": 1.08}, "vibrational_entropy_at_300_k_j_per_k_and_mole_of_atoms": 11.6, "zero_point_energy_mev_per_atom": 113.0}, "vibrations": {"method": "Our sums over the same harmonic r²SCAN+rVV10 modes and Allen–Feldman diffusivities of our DFT code, with the cells pooled. A participation ratio is 1 where all atoms share a mode's energy equally.", "known_error": "They weren't checked against measurements. In four cells of various glasses, VASP's wavenumbers agreed within about 5 cm⁻¹ (root mean square). So small a cell describes the lowest band poorly, and overstates a localised mode's participation ratio.", "columns": ["per cent of the modes", "their mean diffusivity in mm²/s", "per cent of the conductivity at 300 K", "their mean participation ratio at Γ", "per cent of the infrared intensity at Γ, by the Born charges of every cell"], "by_wavenumber_per_cm": {"0 to 100": [2.8, 1.177, 10.7, 0.31, 0.0], "100 to 200": [9.5, 0.81, 23.9, 0.45, 0.2], "200 to 300": [11.3, 0.674, 21.9, 0.45, 0.9], "300 to 400": [12.4, 0.564, 18.1, 0.47, 3.3], "400 to 500": [11.0, 0.429, 10.7, 0.45, 6.4], "500 to 600": [7.2, 0.354, 4.8, 0.41, 4.2], "600 to 700": [7.2, 0.357, 3.9, 0.32, 4.8], "700 to 800": [7.6, 0.274, 2.5, 0.32, 7.2], "800 to 900": [7.0, 0.195, 1.3, 0.25, 10.9], "900 to 1000": [6.3, 0.157, 0.7, 0.16, 16.9], "1000 to 1100": [6.5, 0.194, 0.7, 0.18, 16.9], "1100 to 1200": [5.4, 0.23, 0.5, 0.16, 12.6], "1200 to 1300": [2.8, 0.211, 0.2, 0.1, 5.7], "1300 to 1400": [1.7, 0.196, 0.1, 0.06, 5.7], "1400 to 1500": [0.7, 0.125, 0.0, 0.06, 1.8], "1500 to 1600": [0.3, 0.022, 0.0, 0.02, 0.6], "1600 to 1700": [0.1, 0.053, 0.0, 0.02, 0.7], "1800 to 1900": [0.1, 0.009, 0.0, 0.02, 0.1], "1900 to 2000": [0.2, 0.033, 0.0, 0.02, 1.0]}}, "dielectric_response": {"method": "Perturbation theory in r²SCAN+rVV10 by our DFT code, on a shifted 2×2×2 mesh, with the ions' part from the harmonic modes at Γ. One soft mode can dominate that part in a cell, so these are medians over every cell.", "known_error": "These weren't themselves checked against measurements. In 356 oxide cells both constants were a median 2% above those of a method in VASP, whose static constant erred by about 25% against measured oxides. That one was 1.6 to 1.8 times too high for five of nine films with much La or Zr, and only 0.4 to 0.6 of the four highest measured constants, those of Nb₂O₅, SrTa₂O₆, LaLuO₃ and a bismuth borate.", "electronic_dielectric_constant": 2.91, "static_dielectric_constant": 5.73, "mean_born_charges_e": {"B": 2.1, "N": -2.11, "O": -1.81, "Si": 3.29}}, "notes_on_the_results": {"caution": ["In these cells, as last relaxed in r²SCAN+rVV10 by our DFT code, boron has only two neighbours within 2 Å at 5 of 48 sites. The learned potential's fast quench often leaves such atoms, which a real glass needn't have. In r²SCAN+rVV10, cells with them typically have a harmonic mode at 1,800 to 2,100 cm⁻¹, which cells without them lack."]}, "run_times": ["r²SCAN+rVV10 relaxation, perturbation theory with a field and Allen–Feldman sums in our DFT code, 6 runs (98 atoms): 308 to 374 s each on 16 vCPUs (AMD EPYC)."]}